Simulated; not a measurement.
{"material": "amorphous SiO₂/largely crystalline HfO₂ with an oxide layer of 75% Al and 25% Lu", "family": "dipole layers between amorphous silica and largely crystalline hafnia", "design": {"dopant": "Al", "codopant": "Lu", "share": 25}, "added_cations_1e14_per_cm2": {"Al": 5.44, "Lu": 1.81}, "method": "Learned potentials made this structure. NEP89 quenched the two films, and PET-MAD relaxed them, and then, with every mass set to 25 u, melted the middle of the stack at 5000 K, held it at 3200 K for 4.5 ps, cooled it to 1400 K in 9 ps and then to 100 K, and relaxed it. r²SCAN at 500 eV (PAW, Γ point, dipole correction) then relaxed it for up to 12 steps, towards 0.12 eV/Å. Atoms tagged 0 stayed where the potentials put them, and those tagged 2 moved as one body. The undoped stacks' and crystalline oxides' values were calculated beforehand in the DFT code, with the same PAW files. A threshold shift is the vacuum step of a blank, which is the same stack with a layer of HfO₂, less this stack's.", "check_against_measurements": "This method missed its check: for six elements, differences between mean shifts were 0.32 V off, where 0.25 was allowed and predicting no change gives 0.44. That supports a large change's direction, and not its size. The other quantities are unchecked. Measured with Al alone, in other stacks: +40 mV for each 10¹⁴/cm² (Suarez-Segovia et al., IEEE Electron Device Letters), and +0.12 V for 0.56 nm of its oxide (Zheng et al., IEEE Transactions on Electron Devices, 2022). No measured shift was compared for Lu.", "limits": "There is no silicon channel, gate metal or fixed charge, and the layer was put at the interface by hand. The potentials have no explicit long-range electrostatics. PET-MAD's energies favour large dipoles more than r²SCAN's do, so it probably exaggerates differences between layers. The slab's free faces can set its gap. The melt's height is fixed by an assumed volume for each oxide, which the added thickness mostly repeats.", "note": "This is one small glass. Its step scatters from glass to glass by 0.6 to 1.2 V, depending on the layer, so only the mean of many is a prediction. A state's shares are as the DFT code divides it among the atoms, and another division would give other shares.", "zero_of_the_shifts": "The blank only adds HfO₂ to HfO₂, which should shift nothing, yet its vacuum step lies 0.26 ± 0.05 V from that of the stack with no layer, for an unknown cause. So the zero of these shifts is unsure by about that much, and those from the blank were mostly more negative than the measured ones. This layer's mean shift is negative from the blank and positive from the stack with no layer, so the calculation doesn't show which way it moves a threshold.", "threshold_shift_of_all_cells_V": {"mean": -0.041, "standard_error": 0.077, "cells": 127, "mean_from_the_stack_with_no_layer": 0.223}, "r2SCAN": {"vacuum_step_hafnia_less_silica_eV": -1.985, "slab_gap_eV": 3.595, "highest_filled_state_shares": {"O": 0.92, "Si": 0.03, "Hf": 0.0, "Lu": 0.04, "Al": 0.01}, "lowest_empty_state_shares": {"O": 0.41, "Si": 0.0, "Hf": 0.59, "Lu": 0.0, "Al": 0.0}, "threshold_shift_V": 0.436, "largest_force_left_eV_per_angstrom": 0.115, "dopants": {"Al": {"effective_coordination_number": 4.05, "oxygen_bond_angstrom": 1.784, "share_of_its_oxygens_on_Si": 0.35, "share_of_its_oxygens_on_Hf": 0.5}, "Lu": {"effective_coordination_number": 4.82, "oxygen_bond_angstrom": 2.186, "share_of_its_oxygens_on_Si": 0.45, "share_of_its_oxygens_on_Hf": 0.45}}, "Si_O_Si_bridges": 43, "oxygens_on_one_Si": 10, "O_O_bonds": 0}, "structure_from_the_learned_potentials": {"cell_angstrom": [10.5, 10.5, 29.0], "elements": "O O Si O O O O O O O Si O O O Si Si O O Si Si O O Si Si O O Si O Si Si O Si Si Si Si Si O Si Si O Si O Si O O O O O Si O O O O O O Si O O O O O O O Si O O Si O O O O O Hf O O Hf O O O O O Hf Hf Hf O Hf O O O O Hf O O O Hf O O Hf Hf O O O O O O O Hf O O O Hf Hf Hf O O O O O O O O Hf O O O Hf Hf Hf O Hf O Hf O O Hf O O O O Hf Hf Hf O O O O O O Lu O O O Al O O Al Al O Al O O Al Lu Al", "tags": "01011101001011010000100101111100011100000000010100001111011111011111100021121221221111222221221111221121121221112112212122112112122221121122122111111111111111111111", "positions_angstrom": [[8.918, 8.432, 8.578], [2.304, 9.973, 12.552], [9.775, 1.052, 7.344], [8.261, 10.236, 10.307], [0.632, 7.957, 13.277], [6.033, 0.188, 11.227], [4.837, 8.443, 8.176], [9.366, 6.349, 13.509], [6.283, 1.078, 8.792], [0.777, 1.049, 6.757], [6.311, 9.484, 12.305], [5.702, 6.305, 5.748], [0.436, 9.718, 10.198], [5.085, 6.661, 10.181], [7.134, 6.383, 6.62], [1.335, 9.41, 13.704], [3.78, 4.45, 5.493], [2.109, 9.531, 5.632], [1.842, 8.138, 6.474], [5.511, 2.351, 8.146], [7.261, 10.161, 13.448], [2.535, 3.349, 7.446], [4.111, 5.93, 6.144], [7.992, 3.927, 10.631], [6.579, 3.515, 7.924], [1.867, 8.911, 15.19], [0.59, 0.872, 10.076], [2.93, 4.986, 12.61], [8.094, 6.302, 14.592], [9.396, 9.078, 10.031], [4.159, 5.885, 7.767], [8.142, 3.76, 7.646], [2.794, 3.078, 9.016], [10.079, 2.677, 12.388], [1.739, 4.616, 11.653], [10.252, 6.989, 12.248], [8.94, 2.442, 7.045], [2.239, 0.499, 6.33], [9.228, 8.556, 6.988], [8.087, 7.658, 6.218], [5.133, 6.892, 8.611], [8.111, 5.044, 6.62], [3.501, 2.99, 6.182], [4.367, 2.756, 9.215], [4.866, 2.257, 6.672], [10.396, 1.424, 11.426], [2.849, 6.98, 5.825], [7.183, 5.297, 10.964], [3.508, 9.333, 8.506], [3.264, 0.193, 7.612], [6.653, 6.576, 8.162], [2.259, 8.384, 8.042], [7.13, 7.546, 14.474], [0.626, 5.844, 11.536], [0.995, 3.421, 12.512], [3.422, 9.087, 11.713], [0.204, 7.961, 6.53], [2.228, 4.178, 10.11], [7.341, 2.412, 10.674], [6.814, 8.058, 11.61], [4.747, 9.233, 12.672], [9.386, 2.106, 13.796], [8.663, 4.085, 9.156], [7.062, 0.863, 10.218], [3.485, 9.586, 10.13], [9.472, 7.876, 11.15], [6.179, 6.534, 11.407], [1.892, 1.712, 9.555], [9.094, 3.798, 11.793], [9.102, 10.183, 6.735], [2.8, 1.732, 5.4], [9.939, 0.973, 8.964], [10.375, 7.967, 23.174], [5.175, 10.356, 19.918], [4.896, 6.824, 16.736], [6.875, 2.719, 23.176], [1.664, 5.06, 19.969], [1.628, 4.013, 23.548], [3.375, 1.244, 21.787], [3.502, 5.37, 18.171], [10.373, 9.219, 21.59], [3.375, 2.718, 23.174], [5.047, 1.104, 18.312], [10.4, 9.028, 19.446], [10.327, 0.037, 18.036], [8.702, 6.335, 18.147], [8.625, 1.574, 23.6], [3.375, 6.495, 21.788], [6.876, 6.494, 21.788], [8.623, 9.262, 23.548], [8.625, 5.382, 22.076], [8.491, 10.346, 19.86], [10.376, 6.497, 21.784], [1.624, 1.572, 23.598], [1.71, 1.146, 18.006], [7.469, 4.843, 14.704], [1.8, 5.862, 16.293], [10.361, 3.801, 19.557], [3.375, 7.968, 23.175], [5.125, 1.572, 23.6], [1.6, 10.379, 19.902], [4.693, 9.481, 15.858], [10.374, 1.245, 21.788], [1.473, 2.622, 19.354], [6.689, 2.222, 17.672], [5.126, 6.822, 23.6], [6.4, 3.712, 15.893], [6.874, 9.218, 21.592], [10.374, 3.969, 21.594], [8.701, 0.816, 15.889], [6.856, 8.849, 19.536], [8.443, 0.862, 17.968], [6.876, 7.967, 23.175], [3.356, 10.452, 18.01], [1.561, 7.81, 19.818], [5.121, 4.013, 23.549], [8.622, 4.014, 23.55], [5.423, 6.122, 12.727], [6.875, 1.245, 21.788], [6.529, 2.146, 14.787], [8.627, 6.822, 23.6], [5.125, 0.132, 22.075], [8.726, 7.819, 19.635], [8.813, 2.544, 19.107], [3.375, 3.968, 21.59], [3.434, 3.77, 19.42], [6.931, 3.698, 19.37], [1.624, 0.132, 22.073], [7.207, 4.767, 17.685], [5.125, 5.382, 22.076], [5.124, 9.262, 23.548], [8.624, 0.133, 22.075], [6.875, 3.967, 21.592], [0.191, 10.428, 14.08], [3.231, 8.991, 19.422], [1.623, 9.263, 23.546], [10.39, 5.085, 18.078], [8.56, 5.058, 19.931], [3.375, 9.217, 21.591], [10.375, 2.718, 23.176], [1.61, 6.375, 18.309], [1.624, 5.383, 22.076], [1.624, 6.822, 23.6], [5.36, 5.128, 19.793], [2.769, 7.997, 17.618], [4.924, 7.84, 19.542], [8.916, 6.558, 16.041], [5.184, 2.583, 19.732], [6.333, 8.39, 16.163], [3.012, 7.565, 11.863], [3.494, 2.401, 17.907], [3.494, 6.898, 14.706], [3.64, 5.668, 16.052], [0.922, 1.764, 16.322], [6.832, 10.05, 17.842], [3.422, 8.338, 15.906], [5.161, 6.418, 18.462], [6.864, 7.314, 18.128], [3.749, 6.446, 12.998], [10.462, 7.647, 17.737], [4.572, 4.238, 15.793], [10.304, 1.21, 15.144], [0.429, 7.174, 15.466], [7.771, 1.095, 14.306]]}, "structure_after_r2SCAN": {"cell_angstrom": [10.5, 10.5, 29.0], "elements": "O O Si O O O O O O O Si O O O Si Si O O Si Si O O Si Si O O Si O Si Si O Si Si Si Si Si O Si Si O Si O Si O O O O O Si O O O O O O Si O O O O O O O Si O O Si O O O O O Hf O O Hf O O O O O Hf Hf Hf O Hf O O O O Hf O O O Hf O O Hf Hf O O O O O O O Hf O O O Hf Hf Hf O O O O O O O O Hf O O O Hf Hf Hf O Hf O Hf O O Hf O O O O Hf Hf Hf O O O O O O Lu O O O Al O O Al Al O Al O O Al Lu Al", "tags": "01011101001011010000100101111100011100000000010100001111011111011111100021121221221111222221221111221121121221112112212122112112122221121122122111111111111111111111", "positions_angstrom": [[8.918, 8.432, 8.578], [2.361, 9.991, 12.492], [9.775, 1.052, 7.344], [8.269, 10.244, 10.311], [0.699, 7.932, 13.124], [6.027, 0.184, 11.211], [4.837, 8.443, 8.176], [9.548, 6.194, 13.333], [6.283, 1.078, 8.792], [0.777, 1.049, 6.757], [6.33, 9.417, 12.199], [5.702, 6.305, 5.748], [0.452, 9.717, 10.181], [5.05, 6.593, 10.165], [7.134, 6.383, 6.62], [1.343, 9.394, 13.575], [3.78, 4.45, 5.493], [2.109, 9.531, 5.632], [1.842, 8.138, 6.474], [5.511, 2.351, 8.146], [7.328, 9.992, 13.346], [2.535, 3.349, 7.446], [4.111, 5.93, 6.144], [7.987, 3.914, 10.615], [6.579, 3.515, 7.924], [1.867, 8.93, 15.068], [0.617, 0.869, 10.044], [2.95, 4.986, 12.54], [8.241, 6.097, 14.353], [9.404, 9.095, 10.006], [4.159, 5.885, 7.767], [8.142, 3.76, 7.646], [2.794, 3.078, 9.016], [10.109, 2.702, 12.318], [1.762, 4.615, 11.584], [10.332, 6.965, 12.092], [8.94, 2.442, 7.045], [2.239, 0.499, 6.33], [9.228, 8.556, 6.988], [8.087, 7.658, 6.218], [5.133, 6.892, 8.611], [8.111, 5.044, 6.62], [3.501, 2.99, 6.182], [4.367, 2.756, 9.215], [4.866, 2.257, 6.672], [10.445, 1.446, 11.386], [2.849, 6.98, 5.825], [7.173, 5.266, 10.962], [3.508, 9.333, 8.506], [3.264, 0.193, 7.612], [6.653, 6.576, 8.162], [2.259, 8.384, 8.042], [7.34, 7.382, 14.216], [0.704, 5.856, 11.346], [1.007, 3.465, 12.49], [3.45, 9.093, 11.645], [0.204, 7.961, 6.53], [2.23, 4.178, 10.066], [7.35, 2.4, 10.692], [6.821, 8.029, 11.451], [4.778, 9.146, 12.605], [9.391, 2.091, 13.686], [8.663, 4.085, 9.156], [7.062, 0.863, 10.209], [3.512, 9.644, 10.103], [9.472, 7.867, 11.092], [6.178, 6.509, 11.354], [1.915, 1.703, 9.534], [9.133, 3.822, 11.73], [9.102, 10.183, 6.735], [2.8, 1.732, 5.4], [9.939, 0.973, 8.964], [10.481, 7.67, 22.828], [5.271, 10.084, 19.561], [5.066, 6.549, 16.401], [6.981, 2.422, 22.831], [1.77, 4.771, 19.637], [1.734, 3.715, 23.203], [3.481, 0.947, 21.441], [3.62, 5.127, 17.86], [10.479, 8.921, 21.245], [3.481, 2.421, 22.829], [5.13, 0.822, 17.937], [10.514, 8.748, 19.104], [10.424, -0.226, 17.711], [8.806, 6.063, 17.856], [8.731, 1.276, 23.255], [3.481, 6.198, 21.443], [6.982, 6.197, 21.443], [8.729, 8.965, 23.203], [8.731, 5.085, 21.73], [8.597, 10.067, 19.545], [10.482, 6.199, 21.439], [1.73, 1.274, 23.253], [1.789, 0.896, 17.707], [7.553, 4.663, 14.387], [1.876, 5.573, 16.012], [10.467, 3.518, 19.22], [3.481, 7.671, 22.83], [5.23, 1.275, 23.254], [1.697, 10.105, 19.57], [4.805, 9.346, 15.66], [10.48, 0.948, 21.442], [1.589, 2.342, 19.069], [6.779, 1.966, 17.372], [5.232, 6.525, 23.255], [6.424, 3.569, 15.565], [6.98, 8.92, 21.246], [10.48, 3.672, 21.248], [8.754, 0.671, 15.66], [6.963, 8.576, 19.203], [8.534, 0.614, 17.691], [6.982, 7.67, 22.83], [3.416, 10.186, 17.684], [1.681, 7.534, 19.514], [5.227, 3.716, 23.203], [8.727, 3.717, 23.205], [5.422, 6.16, 12.692], [6.981, 0.948, 21.443], [6.537, 1.978, 14.52], [8.733, 6.524, 23.255], [5.231, -0.166, 21.73], [8.839, 7.548, 19.323], [8.909, 2.281, 18.808], [3.481, 3.671, 21.245], [3.54, 3.491, 19.074], [7.018, 3.409, 19.036], [1.73, -0.165, 21.728], [7.267, 4.522, 17.37], [5.231, 5.085, 21.73], [5.23, 8.965, 23.203], [8.729, -0.164, 21.73], [6.98, 3.67, 21.247], [0.165, 10.388, 13.864], [3.343, 8.719, 19.095], [1.729, 8.965, 23.201], [10.496, 4.823, 17.77], [8.662, 4.775, 19.599], [3.481, 8.919, 21.246], [10.481, 2.421, 22.831], [1.717, 6.092, 18.01], [1.73, 5.085, 21.73], [1.73, 6.525, 23.255], [5.467, 4.848, 19.463], [2.882, 7.727, 17.309], [5.031, 7.564, 19.196], [9.054, 6.281, 15.794], [5.262, 2.297, 19.389], [6.42, 8.172, 15.874], [2.991, 7.58, 11.72], [3.585, 2.144, 17.557], [3.417, 6.894, 14.533], [3.702, 5.524, 15.745], [0.938, 1.691, 16.132], [6.954, 9.781, 17.519], [3.439, 8.315, 15.673], [5.29, 6.136, 18.123], [6.984, 7.054, 17.816], [3.741, 6.47, 12.835], [10.591, 7.394, 17.441], [4.602, 4.082, 15.409], [10.33, 1.156, 14.951], [0.569, 6.97, 15.21], [7.823, 0.963, 14.115]]}, "run_times": ["melt and quench of 2 cells with the learned potential PET-MAD, 64 runs (164 atoms): 2,126 to 6,002 s each on 4 vCPUs (AMD EPYC, Intel Xeon).", "r²SCAN relaxation, 128 runs (164 atoms): 113 to 1,000 s each on 16 vCPUs (AMD EPYC, Intel Xeon).", "HSE06 single point, 4 runs (164 atoms): 379 to 558 s each on 16 vCPUs (AMD EPYC)."]}